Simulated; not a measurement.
{"conductor": "Cu (fcc)", "grain_boundary": "asymmetric 44.4° boundary (1 -11 5)/(-1 -1 1) (Σ21)", "series": ["Asymmetric high-angle grain boundaries in Cu (fcc)", "The asymmetric 44.4° boundary (1 -11 5)/(-1 -1 1) (Σ21) in cubic conductors"], "method_of_the_energies": "Plane-wave PAW DFT in our DFT code, at 0 K, without vibrations or spin–orbit coupling. The periodic cell has 204 atoms, and two boundaries about 15 Å apart, which an inversion makes alike. r²SCAN relaxed its atoms (to 0.015 eV/Å, on a coarser mesh, and without the program's test for saddles) and its third vector. The energies are single points on a mesh of 120 k-points in the whole zone, in 2 layers along the normal, with a Gaussian smearing of 0.15 eV extrapolated to none, and with the search for lower electronic states on. Those in PBEsol and RPBE are on r²SCAN's structures, scaled evenly to each method's own bulk volume. The plane waves fade out smoothly around 450 eV in r²SCAN, 450 eV in PBEsol and 450 eV in RPBE. The boundary's energy is the excess over the perfect crystal, on the same k-points in the plane, so that much of their error cancels.", "method_of_the_resistance": "Landauer transmission at zero bias between two semi-infinite perfect crystals, from plane-wave PAW DFT in our DFT code, in r²SCAN, PBEsol and LAK (the meta-GGA of Lebeda, Aschebrock and Kümmel), all on one structure. The junction's potential comes from a slab of 302 atoms, with about 15 Å or more of each crystal, k-points that span 38 Å or more, a Gaussian smearing of 0.1 eV and no search for lower electronic states. Each crystal's potential comes from a bulk run of its own. The plane waves fade out smoothly around 450 eV in r²SCAN, 360 eV in PBEsol and 570 eV in LAK. The conductance per area, G, is averaged over the electrons' energies at 300 K, with the atoms at rest, and is summed over 74 inequivalent k-points in r²SCAN, on a fixed mesh of 12×12. With G₁ and G₂ the perfect crystals' ballistic conductances, the specific resistance is 1/G − (1/G₁ + 1/G₂)/2, a formula that takes the arriving electrons' directions to be randomised. 1 fΩ m² is 10⁻¹⁵ Ω m². The junction is one boundary of the periodic cell, cut midway to the next on each side, and not relaxed again. The program's second, refined self-consistent run was left out.", "structure_found_by": "Learned potentials only proposed the structures. 2 independent searches, and one more from their best, made 2,608 trials on the learned NEP89 and PET-MAD-XS, many with annealing, that varied the grains' slide and the boundary's number of atoms. The learned PET-MAD ranked the best. r²SCAN relaxed 5 candidates, and this is the lowest that ended soundly, as the relaxation's mesh ranked them. No larger repeat was tried, and the search kept the boundary to a layer about 10 Å thick.", "tests": "These tests began from our usual meshes, which have a single layer of k-points along the normal. We tested one randomly drawn high-angle boundary in each of nine conductors, in r²SCAN. Grains about 1.7 times as thick changed the energy by at most 3%. Outside MoSi2, they changed the resistance by 4% in Cu and by under 2% in the rest. In six, 18 Å of each crystal in place of 11, and a finer sum over k-points, each changed the resistance by under 1%. MoSi2's changed by 7% with a longer slab and by 2% with a finer sum. Searches twice as long, from other seeds, changed the energy by at most 1.9% for eight boundaries in elemental metals and eight in compounds, but two of their resistances by 5 and 9%. For one boundary each in CoAl, RhAl, IrAl, NiSi and NiSi2, 22 Å of each crystal in place of 15 changed the resistance by at most 0.4%, though a crystal's potential had strayed by up to 0.5 eV. On 15 ordered grain boundaries in 11 conductors, 25 Å of each crystal in the slab changed the resistance by at most 0.5%. As a second code, SIESTA with TBtrans repeated 21 of our smaller general boundaries and faults in PBEsol, on the same structures and by the same formula. Of those, 9 had guests, and all were drawn at random. Our DFT code's whole resistance differed from SIESTA's by a median 0.9%, and by at most 19%.", "lab_check": "This method missed its lab check. As a share of what measured polycrystals show for each boundary crossed, which is itself uncertain by up to twofold, the median resistance of three to five clean general boundaries was about 110% in Al, 30% in Cu and 30% in Ni. Against less certain measurements it was about 110% in Ag, 50% in Au and 90% in Mo. In Zn the search gave too few boundaries to compare. Earlier studies by this method missed too, as real boundaries in bulk metals resisted more than the calculated ones. These energies haven't been compared with measurements.", "geometry": {"chosen": "At random, from the boundaries with unlike planes on the two sides that fit a small periodic cell, are turned by over 15° and lie over 10° from a symmetric one, leaving out those near Σ3 to Σ11. It stands for a general boundary, but isn't a draw from a real film's.", "lower grain": {"plane": "(1 -11 5)", "along_x": "[-1 -1 -2]"}, "upper grain": {"plane": "(-1 -1 1)", "along_x": "[-1 -1 -2]"}, "disorientation_deg": 44.4, "that_smallest_equivalent_rotation's_axis_from_the_boundary's_normal_deg": 90, "sigma": 21, "largest_strain_of_either_grain_in_the_plane_percent": 0.0, "r²SCAN_lattice_constants_A": [3.576, 3.576, 3.576]}, "energy_J_m2": {"r²SCAN": 0.92, "PBEsol": 0.96, "RPBE": 0.75}, "resistance": {"r²SCAN": {"specific_resistance_fOhm_m2": 0.205, "conductance_per_fOhm_m2": 0.9198, "perfect_crystal's_ballistic_conductance_per_fOhm_m2": {"lower grain": 1.15, "upper grain": 1.11}, "percent_of_channels_reflected": {"lower grain": 20.3, "upper grain": 17.5}, "percent_that_must_reflect_for_want_of_a_channel_at_the_same_wavevector_of_this_cell": {"lower grain": 7.0, "upper grain": 3.0}, "change_in_the_resistance_on_every_other_k_point_percent": 1.1}, "PBEsol": {"specific_resistance_fOhm_m2": 0.205, "conductance_per_fOhm_m2": 0.9202, "perfect_crystal's_ballistic_conductance_per_fOhm_m2": {"lower grain": 1.16, "upper grain": 1.11}, "percent_of_channels_reflected": {"lower grain": 20.4, "upper grain": 17.3}, "percent_that_must_reflect_for_want_of_a_channel_at_the_same_wavevector_of_this_cell": {"lower grain": 7.0, "upper grain": 3.0}, "change_in_the_resistance_on_every_other_k_point_percent": 1.5}, "LAK": {"specific_resistance_fOhm_m2": 0.212, "conductance_per_fOhm_m2": 0.9139, "perfect_crystal's_ballistic_conductance_per_fOhm_m2": {"lower grain": 1.15, "upper grain": 1.11}, "percent_of_channels_reflected": {"lower grain": 20.7, "upper grain": 18.0}, "percent_that_must_reflect_for_want_of_a_channel_at_the_same_wavevector_of_this_cell": {"lower grain": 6.0, "upper grain": 3.0}, "change_in_the_resistance_on_every_other_k_point_percent": 1.4}}, "its_range_across_methods_as_percent_of_their_mean": 3.4, "resistivity_that_one_such_boundary_across_a_line_every_10_nm_would_add_uOhm_cm": {"r²SCAN": 2.05, "PBEsol": 2.05, "LAK": 2.12}, "resistance_over_that_of_a_wall_that_scatters_every_electron_at_random": {"r²SCAN": 0.23, "PBEsol": 0.23, "LAK": 0.24}, "another_form_of_this_boundary": {"about": "In r²SCAN, the next form, as the relaxation's mesh ranked them.", "energy_J_m2": 0.96, "specific_resistance_fOhm_m2": 0.213}, "the_boundary": {"about": "In r²SCAN, against the perfect crystal with as many atoms. An atom is disturbed if its dozen or so nearest neighbours lie, as a root mean square, over 0.25 Å from their places on either side.", "repeat's_area_A2": 77.5, "excess_volume_A3_per_A2": 0.24, "disturbed_atoms_per_nm2": 38.7, "thickness_of_their_layer_A": 3.6, "change_in_pairs_within_3.05_A_per_nm2": {"Cu–Cu": -18.1}, "shortest_distances_A": {"Cu–Cu": {"here": 2.3, "in_the_bulk": 2.53}}, "roomiest_hole's_distance_to_its_atoms_A": {"here": 1.95, "in_the_bulk": 1.79}}, "structure": {"repeat_in_the_plane_A": [[8.7585, 0.0, 0.0], [2.1896, 8.8493, 0.0]], "lower_crystal": {"fills_the_heights_below_A": 0.0, "vectors_A": [[-4.3792, 0.0, 0.0], [2.1896, -8.8493, 0.0], [-1.4598, 3.2508, 0.2949]], "atoms_A": [["Cu", 7.299, 7.224, -0.147]]}, "atoms_between_A": [["Cu", 3.652, 1.62, 0.155], ["Cu", 8.031, 1.62, 0.155], ["Cu", 6.562, 4.876, 0.449], ["Cu", 2.182, 4.876, 0.449], ["Cu", 5.11, 8.126, 0.743], ["Cu", 9.489, 8.126, 0.743], ["Cu", 1.464, 2.525, 1.054], ["Cu", 5.843, 2.525, 1.053], ["Cu", 8.755, 5.788, 1.317], ["Cu", 4.376, 5.788, 1.317], ["Cu", 0.746, 0.183, 1.622], ["Cu", 5.125, 0.183, 1.622], ["Cu", 8.038, 3.441, 1.895], ["Cu", 3.659, 3.441, 1.895], ["Cu", 6.571, 6.685, 2.197], ["Cu", 2.192, 6.685, 2.197], ["Cu", 7.313, 1.073, 2.515], ["Cu", 2.934, 1.073, 2.515], ["Cu", 1.439, 4.349, 2.815], ["Cu", 5.818, 4.349, 2.814], ["Cu", 8.771, 7.568, 3.126], ["Cu", 4.392, 7.568, 3.126], ["Cu", 0.747, 1.986, 3.445], ["Cu", 5.126, 1.986, 3.445], ["Cu", 3.641, 5.276, 3.693], ["Cu", 8.02, 5.276, 3.692], ["Cu", 2.234, 8.477, 3.953], ["Cu", 6.613, 8.477, 3.952], ["Cu", 7.321, 2.922, 4.18], ["Cu", 2.942, 2.922, 4.18], ["Cu", 5.848, 6.143, 4.57], ["Cu", 10.228, 6.142, 4.57], ["Cu", 2.193, 0.47, 4.879], ["Cu", 6.572, 0.47, 4.88], ["Cu", 5.011, 3.859, 5.214], ["Cu", 9.39, 3.859, 5.215], ["Cu", 3.747, 6.978, 5.673], ["Cu", 8.126, 6.977, 5.673], ["Cu", 4.359, 1.417, 5.829], ["Cu", 8.738, 1.417, 5.83], ["Cu", 7.222, 4.723, 6.016], ["Cu", 2.843, 4.723, 6.016], ["Cu", 5.946, 7.937, 6.189], ["Cu", 10.325, 7.936, 6.189], ["Cu", 6.534, 2.387, 6.314], ["Cu", 2.154, 2.387, 6.314], ["Cu", 4.963, 4.906, 7.626], ["Cu", 9.341, 4.906, 7.627], ["Cu", 2.728, 6.214, 7.955], ["Cu", 7.107, 6.215, 7.955], ["Cu", 2.872, 8.738, 8.02], ["Cu", 7.251, 8.738, 8.02], ["Cu", 7.257, 1.008, 8.077], ["Cu", 2.878, 1.008, 8.077], ["Cu", 4.949, 2.41, 8.098], ["Cu", 9.328, 2.41, 8.098], ["Cu", 4.898, 7.35, 8.154], ["Cu", 9.277, 7.35, 8.155], ["Cu", 7.174, 3.68, 8.189], ["Cu", 2.795, 3.681, 8.189], ["Cu", 6.38, 4.927, 10.085], ["Cu", 2.001, 4.926, 10.086], ["Cu", 8.576, 6.115, 10.089], ["Cu", 4.196, 6.116, 10.088], ["Cu", 6.433, 7.436, 10.096], ["Cu", 2.054, 7.436, 10.096], ["Cu", 4.256, 3.644, 10.135], ["Cu", 8.635, 3.643, 10.135], ["Cu", 2.07, 2.351, 10.136], ["Cu", 6.449, 2.351, 10.136], ["Cu", 8.647, 1.104, 10.14], ["Cu", 4.268, 1.104, 10.14], ["Cu", 4.248, 8.68, 10.152], ["Cu", 8.627, 8.68, 10.152], ["Cu", 10.064, 6.162, 12.155], ["Cu", 5.685, 6.162, 12.155], ["Cu", 3.494, 4.892, 12.17], ["Cu", 7.873, 4.892, 12.17], ["Cu", 3.503, 7.413, 12.178], ["Cu", 7.883, 7.413, 12.178], ["Cu", 5.703, 3.63, 12.178], ["Cu", 1.324, 3.631, 12.179], ["Cu", 7.9, 2.363, 12.19], ["Cu", 3.52, 2.363, 12.19], ["Cu", 5.709, 8.687, 12.192], ["Cu", 10.088, 8.687, 12.192], ["Cu", 5.712, 1.097, 12.203], ["Cu", 1.333, 1.097, 12.203], ["Cu", 4.965, 4.893, 14.229], ["Cu", 9.344, 4.893, 14.23], ["Cu", 7.152, 6.153, 14.235], ["Cu", 2.772, 6.153, 14.235], ["Cu", 9.351, 7.419, 14.24], ["Cu", 4.972, 7.419, 14.239], ["Cu", 7.161, 3.625, 14.24], ["Cu", 2.782, 3.625, 14.241], ["Cu", 4.976, 2.361, 14.251], ["Cu", 0.597, 2.361, 14.251], ["Cu", 7.168, 8.679, 14.257], ["Cu", 2.789, 8.679, 14.256], ["Cu", 7.17, 1.099, 14.258], ["Cu", 2.791, 1.099, 14.258]], "upper_crystal": {"fills_the_heights_above_A": 15.276, "vectors_A": [[-2.1896, -1.2642, 0.0], [2.1896, -1.2642, 0.0], [1.4598, 0.0, 2.0644]], "atoms_A": [["Cu", 2.784, 1.096, 14.244]]}}, "run_times": ["r²SCAN relaxation of the bulk, in our DFT code (1 atoms): 6 s on 16 vCPUs (AMD EPYC).", "search for the boundary's low forms, on the learned potentials NEP89, PET-MAD-XS and PET-MAD, 3 runs: 1,894 to 1,957 s each on 32 vCPUs (AMD EPYC, Intel Xeon).", "r²SCAN relaxation of a form of the boundary, in our DFT code, 5 runs (202 to 220 atoms): 33 to 72 s each on one H100.", "r²SCAN single points of the grains' perfect crystals, in our DFT code (1 atoms): 33 s on 16 vCPUs (Intel Xeon).", "r²SCAN single point of the bicrystal, in our DFT code, 2 runs (204 to 220 atoms): 118 to 148 s each on one H100.", "r²SCAN single points of the grains' perfect crystals, in our DFT code (1 atoms): 14 s on one H100.", "PBEsol relaxation of the bulk, in our DFT code (1 atoms): 6 s on 16 vCPUs (AMD EPYC).", "PBEsol single point of the bicrystal, in our DFT code (204 atoms): 69 s on one H100.", "PBEsol single points of the grains' perfect crystals, in our DFT code (1 atoms): 20 s on one H100.", "RPBE relaxation of the bulk, in our DFT code (1 atoms): 6 s on 16 vCPUs (AMD EPYC).", "RPBE single point of the bicrystal, in our DFT code (204 atoms): 147 s on one H100.", "RPBE single points of the grains' perfect crystals, in our DFT code (1 atoms): 13 s on one H100.", "r²SCAN transmission in our DFT code, 2 runs (302 to 317 atoms): 146 to 151 s each on one H100.", "PBEsol transmission in our DFT code (302 atoms): 119 s on one H100.", "LAK transmission in our DFT code (302 atoms): 240 s on one H100."]}